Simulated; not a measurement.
{"material": "amorphous SiO₂/largely crystalline HfO₂ with an oxide layer of 75% Eu and 25% Ga", "family": "dipole layers between amorphous silica and largely crystalline hafnia", "design": {"dopant": "Ga", "codopant": "Eu", "share": 75}, "added_cations_1e14_per_cm2": {"Eu": 5.44, "Ga": 1.81}, "method": "Learned potentials made this structure. NEP89 quenched the two films, and PET-MAD relaxed them, and then, with every mass set to 25 u, melted the middle of the stack at 5000 K, held it at 3200 K for 4.5 ps, cooled it to 1400 K in 9 ps and then to 100 K, and relaxed it. r²SCAN in VASP at 420 eV (PAW, Γ point, dipole correction) then relaxed it for up to 12 steps, towards 0.12 eV/Å. Atoms tagged 0 stayed where the potentials put them, and those tagged 2 moved as one body. A threshold shift is the vacuum step of a blank, which is the same stack with a layer of HfO₂, less this stack's. The learned potential is poor for open 4f shells, so it melted Y in place of Eu, and only the DFT relaxation tells the two apart. There Eu is trivalent, with its 4f electrons held in the core, so their levels are left out of the gap. Our DFT code has no PAW file of Eu, Gd or Yb with 4f in the core, so VASP calculated these cells. The undoped ones are our DFT code's.", "check_against_measurements": "This method missed its check: for six elements, differences between mean shifts were 0.32 V off, where 0.25 was allowed and predicting no change gives 0.44. That supports a large change's direction, and not its size. The other quantities are unchecked. No measured shift was compared for Eu. No measured shift was compared for Ga.", "limits": "There is no silicon channel, gate metal or fixed charge, and the layer was put at the interface by hand. The potentials have no explicit long-range electrostatics. PET-MAD's energies favour large dipoles more than r²SCAN's do, so it probably exaggerates differences between layers. The slab's free faces can set its gap. The melt's height is fixed by an assumed volume for each oxide, which the added thickness mostly repeats.", "note": "This is one small glass. Its step scatters from glass to glass by 0.6 to 1.2 V, depending on the layer, so only the mean of many is a prediction. A state's shares are of its weight inside VASP's PAW spheres, and another division would give other shares.", "zero_of_the_shifts": "The blank only adds HfO₂ to HfO₂, which should shift nothing, yet its vacuum step lies 0.26 ± 0.05 V from that of the stack with no layer, for an unknown cause. So the zero of these shifts is unsure by about that much, and those from the blank were mostly more negative than the measured ones.", "threshold_shift_of_all_cells_V": {"mean": -0.338, "standard_error": 0.074, "cells": 128, "mean_from_the_stack_with_no_layer": -0.073}, "r2SCAN": {"vacuum_step_hafnia_less_silica_eV": -1.369, "slab_gap_eV": 3.783, "highest_filled_state_shares": {"O": 0.87, "Si": 0.0, "Hf": 0.02, "Eu": 0.1, "Ga": 0.0}, "lowest_empty_state_shares": {"O": 0.14, "Si": 0.0, "Hf": 0.85, "Eu": 0.0, "Ga": 0.0}, "threshold_shift_V": -0.19, "largest_force_left_eV_per_angstrom": 0.241, "dopants": {"Eu": {"effective_coordination_number": 5.47, "oxygen_bond_angstrom": 2.315, "share_of_its_oxygens_on_Si": 0.44, "share_of_its_oxygens_on_Hf": 0.6}, "Ga": {"effective_coordination_number": 3.65, "oxygen_bond_angstrom": 1.842, "share_of_its_oxygens_on_Si": 0.0, "share_of_its_oxygens_on_Hf": 0.88}}, "Si_O_Si_bridges": 44, "oxygens_on_one_Si": 8, "O_O_bonds": 0}, "structure_from_the_learned_potentials": {"cell_angstrom": [10.5, 10.5, 29.0], "elements": "O O Si O O O O Si Si O O Si O O O Si O O Si Si Si O O Si O O O Si O O Si Si O O O O O Si Si O O O Si Si O O Si O O Si O O O O O O O O O Si O Si Si O O O O Si Si O O Si O Hf O Hf O Hf Hf O O Hf Hf O O O O Hf O O O O O O O Hf O Hf O Hf O Hf O O Hf O O Hf O O O Hf O Hf O O O O O Hf O O O Hf O O O O Hf Hf O Hf Hf Hf O O O Hf O O O O O Hf Eu O Ga O O Eu O O Eu O O O O O Eu Ga O Eu Eu O", "tags": "01110100010100111001001000001100110001001010111011101010000110101111011111221112112122221122211211111212211122222222111112111212122112122221122211111111111111111111", "positions_angstrom": [[2.293, 9.936, 7.222], [7.001, 0.067, 10.582], [3.628, 6.862, 11.264], [2.536, 5.884, 10.56], [10.026, 10.475, 7.427], [9.339, 6.85, 12.179], [7.614, 9.796, 6.118], [3.198, 8.731, 6.628], [0.568, 2.601, 8.695], [4.479, 0.793, 10.228], [9.346, 1.275, 5.33], [3.848, 0.621, 11.718], [1.461, 1.271, 8.703], [9.196, 4.045, 5.462], [3.38, 1.814, 12.868], [6.398, 6.495, 9.817], [7.212, 8.614, 12.539], [6.15, 9.936, 8.274], [1.002, 10.329, 8.121], [8.42, 5.457, 11.966], [3.392, 6.002, 7.504], [3.493, 7.612, 7.78], [7.673, 5.253, 13.359], [0.441, 7.893, 5.827], [5.853, 1.203, 6.312], [0.282, 7.858, 7.469], [1.754, 5.787, 7.57], [6.083, 5.442, 6.769], [6.765, 8.044, 9.971], [2.328, 0.101, 11.443], [0.398, 6.431, 8.279], [9.341, 2.633, 6.251], [7.51, 5.614, 10.614], [3.23, 3.547, 11.109], [2.081, 8.043, 5.555], [0.166, 2.857, 7.153], [4.703, 9.292, 6.146], [2.843, 4.458, 9.811], [6.062, 10.117, 6.657], [10.09, 9.16, 5.246], [0.886, 2.551, 12.026], [6.029, 2.026, 8.773], [2.658, 7.597, 14.173], [9.2, 10.286, 6.022], [1.085, 9.371, 9.434], [1.474, 3.831, 9.239], [1.927, 9.205, 10.796], [9.614, 5.577, 7.684], [8.897, 1.991, 12.253], [2.376, 3.114, 12.474], [9.858, 2.486, 9.76], [6.267, 6.156, 8.212], [3.654, 6.946, 12.924], [4.55, 5.86, 6.302], [0.892, 8.369, 11.739], [10.116, 6.56, 5.315], [7.469, 5.895, 5.996], [5.995, 3.833, 6.773], [8.076, 2.392, 7.23], [5.916, 0.56, 9.482], [4.883, 10.292, 12.551], [9.087, 5.544, 6.107], [9.874, 2.834, 11.349], [3.85, 4.76, 8.473], [9.08, 8.908, 10.66], [3.295, 8.339, 10.689], [5.034, 6.31, 10.699], [10.1, 7.708, 11.013], [6.465, 2.39, 7.255], [9.584, 4.411, 11.578], [0.078, 6.719, 9.819], [7.484, 9.073, 11.001], [6.602, 4.281, 20.031], [8.246, 0.081, 19.52], [4.76, 0.393, 21.744], [8.252, 1.655, 23.323], [8.338, 1.947, 18.856], [1.406, 5.323, 19.223], [3.37, 0.604, 14.921], [6.498, 2.806, 23.752], [8.64, 7.217, 18.34], [6.683, 7.82, 17.514], [9.998, 4.241, 22.221], [2.111, 4.057, 13.734], [4.759, 5.643, 21.739], [10.005, 0.364, 23.698], [1.248, 0.398, 21.74], [4.754, 6.902, 23.321], [3.342, 2.161, 16.163], [6.304, 6.735, 19.337], [10.008, 8.056, 23.75], [8.255, 8.371, 21.937], [4.757, 8.37, 21.932], [5.567, 1.344, 18.33], [0.594, 1.309, 18.235], [4.753, 1.655, 23.324], [4.809, 8.803, 18.013], [4.723, 5.435, 19.583], [8.376, 4.374, 17.958], [6.681, 3.052, 18.185], [3.243, 6.604, 18.892], [1.25, 1.656, 23.322], [1.24, 0.732, 14.802], [1.249, 3.122, 21.931], [1.251, 6.906, 23.317], [2.736, 9.954, 16.508], [3.138, 1.275, 19.194], [9.852, 2.863, 17.482], [6.508, 0.365, 23.695], [4.752, 3.117, 21.929], [3.001, 5.613, 23.683], [10.005, 9.493, 22.224], [8.248, 5.648, 21.74], [3.0, 4.236, 22.218], [8.249, 3.121, 21.933], [1.243, 5.646, 21.737], [7.065, 8.471, 15.514], [2.955, 4.378, 20.111], [8.642, 10.422, 14.264], [0.683, 10.457, 16.576], [1.11, 6.635, 17.544], [3.002, 8.053, 23.749], [3.03, 9.451, 20.139], [4.715, 10.334, 19.438], [10.05, 4.922, 20.003], [6.503, 5.613, 23.696], [10.114, 8.876, 16.087], [6.502, 8.055, 23.754], [2.871, 8.093, 17.465], [6.508, 9.488, 22.226], [8.26, 0.398, 21.742], [1.4, 0.116, 19.627], [8.159, 5.652, 19.556], [6.501, 4.24, 22.223], [9.892, 3.613, 15.534], [10.0, 2.807, 23.75], [3.002, 0.364, 23.691], [8.254, 6.903, 23.325], [3.001, 2.805, 23.748], [6.45, 6.096, 16.655], [9.992, 9.862, 20.109], [1.254, 8.373, 21.927], [9.998, 5.614, 23.693], [3.005, 9.489, 22.224], [1.036, 5.144, 15.361], [5.279, 0.066, 15.202], [3.788, 2.351, 17.86], [4.768, 3.921, 18.183], [6.51, 9.769, 20.159], [5.439, 8.781, 13.889], [3.072, 9.144, 14.022], [1.247, 9.168, 18.239], [7.797, 4.85, 15.504], [9.507, 1.211, 16.35], [9.444, 6.322, 15.605], [3.273, 7.19, 15.68], [7.083, 2.756, 16.29], [1.034, 4.02, 17.766], [9.913, 1.672, 14.099], [9.968, 7.342, 17.065], [7.714, 9.721, 17.822], [8.919, 8.276, 14.202], [7.335, 0.356, 15.944], [1.183, 7.008, 14.186]]}, "structure_after_r2SCAN": {"cell_angstrom": [10.5, 10.5, 29.0], "elements": "O O Si O O O O Si Si O O Si O O O Si O O Si Si Si O O Si O O O Si O O Si Si O O O O O Si Si O O O Si Si O O Si O O Si O O O O O O O O O Si O Si Si O O O O Si Si O O Si O Hf O Hf O Hf Hf O O Hf Hf O O O O Hf O O O O O O O Hf O Hf O Hf O Hf O O Hf O O Hf O O O Hf O Hf O O O O O Hf O O O Hf O O O O Hf Hf O Hf Hf Hf O O O Hf O O O O O Hf Eu O Ga O O Eu O O Eu O O O O O Eu Ga O Eu Eu O", "tags": "01110100010100111001001000001100110001001010111011101010000110101111011111221112112122221122211211111212211122222222111112111212122112122221122211111111111111111111", "positions_angstrom": [[2.293, 9.936, 7.222], [7.116, 0.072, 10.534], [3.69, 6.754, 11.232], [2.57, 5.825, 10.533], [10.026, 10.475, 7.427], [9.41, 6.818, 12.016], [7.614, 9.796, 6.118], [3.198, 8.731, 6.628], [0.568, 2.601, 8.695], [4.597, 0.674, 10.312], [9.346, 1.275, 5.33], [3.942, 0.539, 11.78], [1.461, 1.271, 8.703], [9.196, 4.045, 5.462], [3.51, 1.786, 12.802], [6.466, 6.479, 9.788], [7.293, 8.54, 12.408], [6.15, 9.936, 8.274], [1.002, 10.329, 8.121], [8.521, 5.42, 11.856], [3.392, 6.002, 7.504], [3.493, 7.612, 7.78], [7.834, 5.309, 13.294], [0.441, 7.893, 5.827], [5.853, 1.203, 6.312], [0.282, 7.858, 7.469], [1.754, 5.787, 7.57], [6.083, 5.442, 6.769], [6.855, 8.026, 9.883], [2.417, 0.046, 11.463], [0.398, 6.431, 8.279], [9.341, 2.633, 6.251], [7.58, 5.559, 10.533], [3.322, 3.46, 10.986], [2.081, 8.043, 5.555], [0.166, 2.857, 7.153], [4.703, 9.292, 6.146], [2.853, 4.416, 9.769], [6.062, 10.117, 6.657], [10.09, 9.16, 5.246], [1.0, 2.488, 11.945], [6.029, 2.026, 8.773], [2.768, 7.272, 14.108], [9.2, 10.286, 6.022], [1.169, 9.355, 9.431], [1.455, 3.838, 9.227], [2.001, 9.167, 10.802], [9.614, 5.577, 7.684], [9.01, 1.952, 12.288], [2.512, 3.036, 12.37], [9.867, 2.432, 9.76], [6.267, 6.156, 8.212], [3.767, 6.656, 12.868], [4.55, 5.86, 6.302], [0.917, 8.388, 11.742], [10.116, 6.56, 5.315], [7.469, 5.895, 5.996], [5.995, 3.833, 6.773], [8.076, 2.392, 7.23], [5.982, 0.551, 9.48], [4.845, 10.234, 12.796], [9.087, 5.544, 6.107], [9.954, 2.792, 11.348], [3.85, 4.76, 8.473], [9.163, 8.924, 10.526], [3.348, 8.263, 10.741], [5.112, 6.28, 10.662], [10.173, 7.743, 10.932], [6.465, 2.39, 7.255], [9.69, 4.374, 11.519], [0.177, 6.709, 9.812], [7.576, 9.058, 10.913], [6.962, 3.756, 19.836], [8.635, -0.404, 19.342], [5.138, -0.16, 21.51], [8.63, 1.102, 23.089], [8.7, 1.453, 18.678], [1.777, 4.839, 19.102], [3.721, 0.21, 14.762], [6.876, 2.253, 23.518], [8.974, 6.773, 18.309], [7.03, 7.367, 17.44], [10.377, 3.688, 21.987], [2.319, 3.994, 13.61], [5.138, 5.09, 21.505], [10.384, -0.189, 23.463], [1.627, -0.155, 21.506], [5.132, 6.349, 23.086], [3.723, 1.78, 15.984], [6.677, 6.236, 19.259], [10.386, 7.503, 23.516], [8.634, 7.818, 21.703], [5.135, 7.817, 21.698], [5.963, 0.843, 18.175], [0.973, 0.884, 18.107], [5.131, 1.102, 23.089], [5.175, 8.307, 17.868], [5.102, 4.948, 19.358], [8.709, 3.887, 17.788], [7.038, 2.555, 18.016], [3.618, 6.107, 18.709], [1.628, 1.103, 23.088], [1.62, 0.368, 14.7], [1.627, 2.569, 21.696], [1.63, 6.353, 23.083], [3.103, 9.574, 16.44], [3.526, 0.79, 19.038], [10.219, 2.439, 17.365], [6.887, -0.188, 23.461], [5.13, 2.564, 21.694], [3.38, 5.06, 23.448], [10.383, 8.94, 21.99], [8.626, 5.095, 21.506], [3.379, 3.683, 21.984], [8.628, 2.568, 21.698], [1.622, 5.093, 21.503], [7.347, 7.978, 15.433], [3.348, 3.869, 19.908], [9.017, 9.997, 14.119], [1.052, 10.062, 16.436], [1.414, 6.226, 17.558], [3.381, 7.5, 23.514], [3.396, 8.941, 19.899], [5.096, 9.854, 19.262], [10.406, 4.317, 19.809], [6.881, 5.06, 23.462], [10.464, 8.487, 16.012], [6.881, 7.502, 23.52], [3.191, 7.689, 17.398], [6.886, 8.935, 21.992], [8.638, -0.155, 21.508], [1.781, -0.336, 19.441], [8.507, 5.132, 19.384], [6.879, 3.687, 21.989], [10.213, 3.228, 15.461], [10.378, 2.254, 23.516], [3.381, -0.189, 23.456], [8.632, 6.35, 23.09], [3.38, 2.252, 23.514], [6.717, 5.612, 16.667], [10.373, 9.367, 19.913], [1.633, 7.82, 21.692], [10.377, 5.061, 23.458], [3.384, 8.936, 21.989], [1.341, 4.83, 15.405], [5.555, -0.462, 15.222], [4.131, 1.886, 17.695], [5.147, 3.431, 17.995], [6.89, 9.251, 19.948], [5.659, 8.327, 13.834], [3.225, 8.79, 13.989], [1.554, 8.724, 18.075], [8.054, 4.447, 15.366], [9.89, 0.802, 16.236], [9.729, 5.926, 15.651], [3.372, 6.76, 15.587], [7.407, 2.3, 16.123], [1.431, 3.572, 17.616], [10.239, 1.318, 13.985], [10.304, 7.01, 17.072], [8.126, 9.216, 17.675], [9.282, 7.802, 14.157], [7.655, -0.08, 15.822], [1.265, 6.755, 14.076]]}, "run_times": ["melt and quench of 2 cells with the learned potential PET-MAD, 64 runs (164 atoms): 2,820 to 4,438 s each on 4 vCPUs (AMD EPYC, Intel Xeon).", "r²SCAN relaxation in VASP, 128 runs (164 atoms): 998 to 4,667 s each on 16 vCPUs (AMD EPYC, Intel Xeon).", "HSE06 single point in VASP, 4 runs (164 atoms): 1,735 to 1,908 s each on 16 vCPUs (AMD EPYC, Intel Xeon)."]}